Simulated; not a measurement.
{"formula": "SrCaZnBi2", "space_group": "Cmc2_1", "property": "second-order optical susceptibility", "method": {"name": "r²SCAN perturbation theory to third order, for the electrons at low frequency with the ions held, on the structure from r²SCAN+rVV10", "program": "The DFT code, with our own scripts for the figures over directions", "known_error": "The error of these figures isn't known, since our tests against measurement counted no such run."}, "notes": ["The response has local fields but no excitons, and keeps r²SCAN's own gap, which is about 0.3 eV on its k-mesh, though a mesh can miss the band edges.", "The remaining notes are on the crystal's structure and ground state.", "Without spin–orbit coupling, the gap in r²SCAN+rVV10 of a compound of Pb, Bi or Po can be far wider than the real one, as it is in PbTe and Bi₂Te₃.", "With spin–orbit coupling a gap in r²SCAN+rVV10 is usually too narrow, so it needn't be nearer the real one than the gap without."], "caution": "Some of these results are doubtful; see the notes after them.", "structure": {"cell": {"a": 4.693, "b": 17.901, "c": 7.327}, "sites": [["Sr", "4a", 0, 0.2024, 0], ["Ca", "4a", 0, 0.0142, 0.2841], ["Zn", "4a", 0, 0.4105, 0.124], ["Bi", "4a", 0, 0.1637, 0.5214], ["Bi", "4a", 0, 0.4341, 0.5093]], "relaxed_in": "r²SCAN+rVV10", "starting_structure": "a calculated one, made by putting other elements into a structure from the Materials Project or the Crystallography Open Database and relaxing it with the learned potential PET-OMat"}, "values": {"powder_d_pm_per_V": null, "largest_d_with_pump_and_harmonic_polarised_alike_pm_per_V": null}, "ground_state": {"method": "r²SCAN+rVV10", "program": "dft", "energy_above_hull_meV_per_atom": 0, "magnetic_order": "none"}, "notes_on_the_results": {"notes": ["This run failed a check, so its figures are only in these notes, as calculated, and aren't given as values. In r²SCAN+rVV10 the gap is only 0.27 eV, under our limit of 0.3 eV, below which a response of third order may be far off. In r²SCAN+rVV10 the least direct gap is only 0.37 eV, under our limit of 0.7 eV, below which a response of third order depends strongly on the gap, and may not be converged.", "d = χ⁽²⁾/2 in pm/V, with x, y and z along a, b and c: d₃₃ = +625, d₃₁ = +604, d₃₂ = +213, and symmetry gives the rest.", "Kurtz and Perry's root mean square over orientations, as for a powder, is 567 pm/V. With the pump and its harmonic polarised alike, d reaches 861 pm/V, at θ = 44° from z and φ = 0° from x.", "The electrons' refractive index at low frequency is 3.747 for light polarised along a, 3.623 along b and 3.789 along c. Miller's ratio, the powder's d over the cube of the mean susceptibility of 12.8, is 0.268 pm/V. The run bounds its own numerical error at 10.8 pm/V in an entry of d.", "Spin–orbit coupling, which this response leaves out, closes the crystal's calculated gap, and if it closes the real one these values don't hold."]}, "run_times": {"this_property": ["r²SCAN DFPT Raman tensors and χ⁽²⁾ with their ground state (10 atoms, 36 k-points, 288-point k-mesh for the density and further k-points of its own for the field's response): 37 min on 16 vCPUs (AMD EPYC)."]}}